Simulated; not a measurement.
{"material": "monolayer InSe on W(100)", "family": "contacts to monolayer semiconductors", "design": {"channel": "InSe", "contact": "W", "face": "(100)"}, "system": "monolayer InSe on W(100)", "channel": "InSe", "contact": "W", "contact_structure": "bcc", "contact_face": "(100)", "method": "One unstrained sheet on a slab of the contact, relaxed in r²SCAN+rVV10 by our DFT code, with 0.1 eV of Gaussian smearing, from a structure that the learned potential PET-MAD had chosen and relaxed. The free sheet's HSE06 band edges, with spin–orbit shifts from r²SCAN in VASP, are placed by the electrostatic potential at the sheet's innermost atoms. The values are the cells' weighted mean.", "check_against_measurements": {"summary": "Against published spectra of 18 monolayers on clean conductors (such as those of Bruix et al.), hole barriers were 0.20 eV off (root mean square, and 0.64 at worst), and the change from one channel to another 0.13 eV off, while three monolayer transistors' electron barriers (Xing et al. and Liu et al.) were 0.16 to 0.63 eV under the calculated ones. The change from one contact to another is much less sure: in those spectra it was 0.23 eV off, no better than predicting no change (0.20), and in devices, mostly of thicker flakes that were calculated as one sheet, it was 0.34 eV off against 0.42, a gain that rests on one laboratory's series, with only 5 of 14 large calculated changes measured at half their size or more. One more measured contact gave no result, as its relaxation didn't settle. A later comparison, with one spectrum each of MoSSe, WSSe, PtTe₂, phosphorene, arsenene and PbI₂ (such as that of Sakano et al.), was worse: their hole barriers were 0.38 eV off (0.73 for phosphorene), and a change of channel 0.41 eV, against 0.73 for predicting none. Beyond those, only the dichalcogenides of Mo and W, PtSe₂, InSe and GaSe were compared. The other properties, the metallic compounds and most of the other contacts weren't.", "properties": {"electron barrier": {"bar": "missed, with an error of 0.23 eV in a change of contact in spectra, against 0.20 for predicting no change, though it met the bar in devices and, over all the spectra, for a change of channel", "least_change_taken_as_resolved": "0.45 eV"}, "hole barrier": {"bar": "missed, with an error of 0.23 eV in a change of contact in spectra, against 0.20 for predicting no change, though it met the bar in devices and, over all the spectra, for a change of channel", "least_change_taken_as_resolved": "0.45 eV"}}, "failed": {"a barrier's change between two contacts, against spectra": "an error in a change of 0.23 eV, against a bar of 0.40 and 0.20 for predicting no change, though it beat that against devices"}}, "limits": "This is an ideal, clean and static contact to an undoped sheet, unlike a metal that is evaporated straight onto one. The free sheet's edges are moved rigidly, which leaves out the contact's screening of the gap and the mixing of their states. Barriers read from transistors can be far lower. Only pure Fe, Co and Ni have spin, and no charge density wave is looked for, though a contact's free top layer can relax into one. The sheet can shift one thin slab's work function by up to about 0.3 eV.", "caution": "Some of these results are doubtful; see the notes after them.", "definitions": "The electron barrier is the sheet's conduction edge less the Fermi level, and the hole barrier the Fermi level less its valence edge. The spacing is between the two facing planes of atoms. The work of separation parts the two without letting either relax.", "free_sheet": {"structure": "GaSe type", "lattice_A": [4.007, 4.007], "ionisation_energy_eV": 6.473, "electron_affinity_eV": 4.061}, "values": {"electron_barrier_eV": 1.01, "hole_barrier_eV": 1.402, "work_function_of_slab_underside_eV": 4.231, "vacuum_level_change_on_adding_sheet_eV": 0.913, "rigid_work_of_separation_J_per_m2": 5.108, "spacing_between_outer_planes_A": 1.802}, "cells": [{"contact_thickness": "6 planes", "contact_strains": [0.0219, -0.0388], "area_A2": 166.87, "weight": 0.5, "values": {"electron_barrier_eV": 0.995, "hole_barrier_eV": 1.417, "work_function_of_slab_underside_eV": 4.245, "vacuum_level_change_on_adding_sheet_eV": 0.87, "rigid_work_of_separation_J_per_m2": 5.053, "spacing_between_outer_planes_A": 1.804}, "largest_force_eV_per_A": 0.03, "structure_from_learned_potential": {"cell_A": [[0.0, 6.941, 0.0], [-24.043, 0.0, 0.0], [0.0, 0.0, 29.993]], "symbols": ["In", "In", "Se", "Se", "In", "In", "Se", "Se", "In", "In", "Se", "Se", "In", "In", "Se", "Se", "In", "In", "Se", "Se", "In", "In", "Se", "Se", "In", "In", "Se", "Se", "In", "In", "Se", "Se", "In", "In", "Se", "Se", "In", "In", "Se", "Se", "In", "In", "Se", "Se", "In", "In", "Se", "Se", "W", "W", "W", "W", "W", "W", "W", "W", "W", "W", "W", "W", "W", "W", "W", "W", "W", "W", "W", "W", "W", "W", "W", "W", "W", "W", "W", "W", "W", "W", "W", "W", "W", "W", "W", "W", "W", "W", "W", "W", "W", "W", "W", "W", "W", "W", "W", "W", "W", "W", "W", "W", "W", "W", "W", "W", "W", "W", "W", "W", "W", "W", "W", "W", "W", "W", "W", "W", "W", "W", "W", "W", "W", "W", "W", "W", "W", "W", "W", "W", "W", "W", "W", "W", "W", "W", "W", "W", "W", "W", "W", "W", "W", "W", "W", "W", "W", "W", "W", "W", "W", "W"], "positions_A": [[-28.562, 3.977, 21.446], [-28.548, 5.878, 19.194], [-28.531, 6.502, 22.51], [-29.101, 6.71, 16.236], [-30.731, 7.717, 21.407], [-29.629, 9.046, 18.952], [-30.608, 9.987, 22.819], [-30.983, 10.496, 16.913], [-24.592, 4.256, 21.238], [-25.851, 4.581, 18.761], [-24.083, 6.656, 22.231], [-25.647, 6.685, 16.913], [-26.394, 7.683, 21.455], [-26.724, 8.541, 18.745], [-26.427, 10.009, 22.766], [-27.486, 10.525, 16.32], [-20.606, 4.042, 19.807], [-20.968, 3.458, 17.011], [-20.432, 6.511, 20.781], [-20.082, 6.965, 16.8], [-22.742, 7.706, 20.148], [-22.908, 7.84, 17.292], [-22.331, 9.924, 21.576], [-24.09, 10.391, 16.875], [-16.321, 4.207, 20.537], [-15.817, 4.168, 17.753], [-16.554, 6.585, 21.643], [-15.336, 6.749, 16.968], [-18.238, 7.811, 19.979], [-17.494, 8.316, 17.324], [-18.599, 10.059, 21.32], [-18.323, 11.276, 16.61], [-12.492, 4.321, 21.694], [-11.87, 3.753, 18.882], [-12.68, 6.594, 22.993], [-11.984, 6.956, 16.431], [-14.223, 7.678, 21.004], [-12.103, 6.865, 19.266], [-14.719, 9.967, 22.29], [-13.545, 9.922, 16.429], [-8.428, 4.166, 21.271], [-7.426, 5.469, 18.845], [-8.468, 6.382, 22.837], [-8.572, 7.062, 16.968], [-10.525, 7.569, 21.719], [-9.492, 8.858, 19.024], [-10.407, 10.03, 22.743], [-10.403, 10.86, 16.319], [-2.952, 5.805, 14.856], [-1.45, 2.969, 14.786], [-0.098, 0.008, 14.784], [-5.558, 4.423, 14.873], [-4.216, 1.682, 14.712], [-9.975, 6.23, 14.907], [-8.416, 3.303, 14.78], [-7.154, 0.402, 14.81], [-12.506, 4.826, 14.847], [-11.449, 2.054, 14.787], [-16.881, 6.46, 14.843], [-15.489, 3.584, 14.84], [-14.0, 0.692, 14.886], [-19.795, 5.361, 14.84], [-18.35, 2.502, 14.806], [-22.641, 4.053, 14.768], [-21.189, 1.185, 14.855], [-0.717, 4.916, 13.277], [-23.338, 2.034, 13.292], [-21.943, 6.129, 13.301], [-3.537, 3.719, 13.212], [-2.139, 0.853, 13.284], [-7.773, 5.323, 13.312], [-6.348, 2.425, 13.279], [-4.979, 6.523, 13.255], [-10.574, 4.112, 13.245], [-9.207, 1.262, 13.292], [-14.85, 5.671, 13.328], [-13.437, 2.834, 13.258], [-12.024, -0.013, 13.227], [-17.659, 4.475, 13.268], [-16.27, 1.604, 13.353], [-20.508, 3.254, 13.291], [-19.076, 0.398, 13.274], [-22.628, 4.083, 11.638], [-21.214, 1.225, 11.638], [-19.8, 5.308, 11.638], [-1.414, 2.858, 11.638], [-24.043, 6.941, 11.638], [-5.657, 4.491, 11.638], [-4.243, 1.633, 11.638], [-2.829, 5.716, 11.638], [-8.486, 3.266, 11.638], [-7.071, 0.408, 11.638], [-12.728, 4.899, 11.638], [-11.314, 2.041, 11.638], [-9.9, 6.124, 11.638], [-15.557, 3.674, 11.638], [-14.143, 0.816, 11.638], [-18.386, 2.45, 11.638], [-16.971, 6.532, 11.638], [-20.507, 3.266, 10.093], [-19.093, 0.408, 10.093], [-17.678, 4.491, 10.093], [-23.336, 2.041, 10.093], [-21.921, 6.124, 10.093], [-3.536, 3.674, 10.093], [-2.121, 0.816, 10.093], [-0.707, 4.899, 10.093], [-6.364, 2.45, 10.093], [-4.95, 6.532, 10.093], [-10.607, 4.083, 10.093], [-9.193, 1.225, 10.093], [-7.779, 5.308, 10.093], [-13.436, 2.858, 10.093], [-12.021, 6.941, 10.093], [-16.264, 1.633, 10.093], [-14.85, 5.716, 10.093], [-18.386, 2.45, 8.418], [-16.971, 6.532, 8.418], [-15.557, 3.674, 8.418], [-21.214, 1.225, 8.418], [-19.8, 5.308, 8.418], [-1.414, 2.858, 8.418], [0.0, 0.0, 8.418], [-22.628, 4.083, 8.418], [-4.243, 1.633, 8.418], [-2.829, 5.716, 8.418], [-8.486, 3.266, 8.418], [-7.071, 0.408, 8.418], [-5.657, 4.491, 8.418], [-11.314, 2.041, 8.418], [-9.9, 6.124, 8.418], [-14.143, 0.816, 8.418], [-12.728, 4.899, 8.418], [-16.264, 1.633, 7.0], [-14.85, 5.716, 7.0], [-13.436, 2.858, 7.0], [-19.093, 0.408, 7.0], [-17.678, 4.491, 7.0], [-23.336, 2.041, 7.0], [-21.921, 6.124, 7.0], [-20.507, 3.266, 7.0], [-2.121, 0.816, 7.0], [-0.707, 4.899, 7.0], [-6.364, 2.45, 7.0], [-4.95, 6.532, 7.0], [-3.536, 3.674, 7.0], [-9.193, 1.225, 7.0], [-7.779, 5.308, 7.0], [-12.021, 6.941, 7.0], [-10.607, 4.083, 7.0]]}, "structure_after_dft": {"cell_A": [[0.0, 6.941, 0.0], [-24.043, 0.0, 0.0], [0.0, 0.0, 29.993]], "symbols": ["In", "In", "Se", "Se", "In", "In", "Se", "Se", "In", "In", "Se", "Se", "In", "In", "Se", "Se", "In", "In", "Se", "Se", "In", "In", "Se", "Se", "In", "In", "Se", "Se", "In", "In", "Se", "Se", "In", "In", "Se", "Se", "In", "In", "Se", "Se", "In", "In", "Se", "Se", "In", "In", "Se", "Se", "W", "W", "W", "W", "W", "W", "W", "W", "W", "W", "W", "W", "W", "W", "W", "W", "W", "W", "W", "W", "W", "W", "W", "W", "W", "W", "W", "W", "W", "W", "W", "W", "W", "W", "W", "W", "W", "W", "W", "W", "W", "W", "W", "W", "W", "W", "W", "W", "W", "W", "W", "W", "W", "W", "W", "W", "W", "W", "W", "W", "W", "W", "W", "W", "W", "W", "W", "W", "W", "W", "W", "W", "W", "W", "W", "W", "W", "W", "W", "W", "W", "W", "W", "W", "W", "W", "W", "W", "W", "W", "W", "W", "W", "W", "W", "W", "W", "W", "W", "W", "W", "W"], "positions_A": [[-28.716, 3.919, 21.384], [-28.831, 6.104, 19.157], [-28.722, 6.644, 22.014], [-29.11, 6.662, 16.198], [-31.073, 8.035, 21.303], [-29.562, 9.146, 18.983], [-30.812, 10.179, 22.884], [-31.021, 10.45, 16.975], [-24.72, 4.305, 21.038], [-26.282, 4.757, 18.78], [-24.208, 6.677, 22.107], [-25.573, 6.703, 16.909], [-26.409, 7.877, 21.362], [-26.715, 8.522, 18.585], [-26.497, 10.137, 22.739], [-27.508, 10.513, 16.297], [-20.687, 4.134, 19.436], [-20.478, 3.122, 16.767], [-20.638, 6.395, 20.817], [-21.776, 5.921, 16.398], [-22.795, 7.701, 20.044], [-22.932, 8.352, 17.301], [-22.419, 10.035, 21.26], [-24.261, 10.539, 16.924], [-16.537, 4.354, 20.478], [-15.102, 5.632, 18.488], [-16.993, 6.72, 21.628], [-15.63, 7.617, 16.87], [-18.585, 7.593, 19.626], [-18.838, 7.515, 16.799], [-18.714, 9.954, 20.874], [-17.498, 11.366, 16.38], [-12.698, 4.421, 21.215], [-12.13, 2.895, 18.714], [-12.934, 6.563, 22.816], [-12.105, 7.087, 16.378], [-14.6, 7.664, 21.003], [-12.3, 6.761, 19.207], [-14.833, 10.061, 22.105], [-13.977, 10.87, 16.848], [-8.614, 4.42, 21.343], [-7.535, 5.359, 18.858], [-8.737, 6.654, 22.803], [-8.585, 6.994, 16.982], [-10.829, 7.651, 21.566], [-9.204, 8.908, 18.978], [-10.705, 10.138, 22.488], [-10.502, 10.848, 16.357], [-2.918, 5.777, 14.844], [-1.441, 2.951, 14.796], [-0.018, -0.024, 14.829], [-5.58, 4.402, 14.882], [-4.234, 1.649, 14.717], [-10.009, 6.174, 14.933], [-8.448, 3.312, 14.811], [-7.174, 0.343, 14.816], [-12.593, 4.878, 14.867], [-11.331, 2.04, 14.739], [-16.964, 6.576, 14.841], [-15.54, 3.691, 14.795], [-14.105, 0.747, 14.811], [-19.731, 5.326, 14.865], [-18.347, 2.524, 14.766], [-22.676, 4.091, 14.823], [-21.277, 1.149, 14.837], [-0.708, 4.905, 13.299], [-23.336, 2.009, 13.32], [-21.94, 6.109, 13.298], [-3.534, 3.696, 13.262], [-2.134, 0.837, 13.295], [-7.785, 5.301, 13.313], [-6.359, 2.416, 13.3], [-4.982, 6.513, 13.302], [-10.58, 4.099, 13.288], [-9.206, 1.255, 13.308], [-14.841, 5.712, 13.31], [-13.414, 2.83, 13.297], [-12.02, -0.019, 13.263], [-17.658, 4.512, 13.275], [-16.268, 1.664, 13.298], [-20.509, 3.267, 13.342], [-19.096, 0.409, 13.32], [-22.628, 4.083, 11.678], [-21.214, 1.225, 11.678], [-19.8, 5.308, 11.678], [-1.414, 2.858, 11.678], [-24.043, 6.941, 11.678], [-5.657, 4.491, 11.678], [-4.243, 1.633, 11.678], [-2.829, 5.716, 11.678], [-8.486, 3.266, 11.678], [-7.071, 0.408, 11.678], [-12.728, 4.899, 11.678], [-11.314, 2.041, 11.678], [-9.9, 6.124, 11.678], [-15.557, 3.674, 11.678], [-14.143, 0.816, 11.678], [-18.386, 2.45, 11.678], [-16.971, 6.532, 11.678], [-20.507, 3.266, 10.134], [-19.093, 0.408, 10.134], [-17.678, 4.491, 10.134], [-23.336, 2.041, 10.134], [-21.921, 6.124, 10.134], [-3.536, 3.674, 10.134], [-2.121, 0.816, 10.134], [-0.707, 4.899, 10.134], [-6.364, 2.45, 10.134], [-4.95, 6.532, 10.134], [-10.607, 4.083, 10.134], [-9.193, 1.225, 10.134], [-7.779, 5.308, 10.134], [-13.436, 2.858, 10.134], [-12.021, 6.941, 10.134], [-16.264, 1.633, 10.134], [-14.85, 5.716, 10.134], [-18.386, 2.45, 8.49], [-16.971, 6.532, 8.49], [-15.557, 3.674, 8.49], [-21.214, 1.225, 8.49], [-19.8, 5.308, 8.49], [-1.414, 2.858, 8.49], [0.0, 0.0, 8.49], [-22.628, 4.083, 8.49], [-4.243, 1.633, 8.49], [-2.829, 5.716, 8.49], [-8.486, 3.266, 8.49], [-7.071, 0.408, 8.49], [-5.657, 4.491, 8.49], [-11.314, 2.041, 8.49], [-9.9, 6.124, 8.49], [-14.143, 0.816, 8.49], [-12.728, 4.899, 8.49], [-16.264, 1.633, 7.071], [-14.85, 5.716, 7.071], [-13.436, 2.858, 7.071], [-19.093, 0.408, 7.071], [-17.678, 4.491, 7.071], [-23.336, 2.041, 7.071], [-21.921, 6.124, 7.071], [-20.507, 3.266, 7.071], [-2.121, 0.816, 7.071], [-0.707, 4.899, 7.071], [-6.364, 2.45, 7.071], [-4.95, 6.532, 7.071], [-3.536, 3.674, 7.071], [-9.193, 1.225, 7.071], [-7.779, 5.308, 7.071], [-12.021, 6.941, 7.071], [-10.607, 4.083, 7.071]]}}, {"contact_thickness": "7 planes", "contact_strains": [0.0219, -0.0388], "area_A2": 166.87, "weight": 0.5, "values": {"electron_barrier_eV": 1.025, "hole_barrier_eV": 1.387, "work_function_of_slab_underside_eV": 4.217, "vacuum_level_change_on_adding_sheet_eV": 0.955, "rigid_work_of_separation_J_per_m2": 5.164, "spacing_between_outer_planes_A": 1.8}, "largest_force_eV_per_A": 0.017, "structure_from_learned_potential": {"cell_A": [[0.0, 6.941, 0.0], [-24.043, 0.0, 0.0], [0.0, 0.0, 32.017]], "symbols": ["In", "In", "Se", "Se", "In", "In", "Se", "Se", "In", "In", "Se", "Se", "In", "In", "Se", "Se", "In", "In", "Se", "Se", "In", "In", "Se", "Se", "In", "In", "Se", "Se", "In", "In", "Se", "Se", "In", "In", "Se", "Se", "In", "In", "Se", "Se", "In", "In", "Se", "Se", "In", "In", "Se", "Se", "W", "W", "W", "W", "W", "W", "W", "W", "W", "W", "W", "W", "W", "W", "W", "W", "W", "W", "W", "W", "W", "W", "W", "W", "W", "W", "W", "W", "W", "W", "W", "W", "W", "W", "W", "W", "W", "W", "W", "W", "W", "W", "W", "W", "W", "W", "W", "W", "W", "W", "W", "W", "W", "W", "W", "W", "W", "W", "W", "W", "W", "W", "W", "W", "W", "W", "W", "W", "W", "W", "W", "W", "W", "W", "W", "W", "W", "W", "W", "W", "W", "W", "W", "W", "W", "W", "W", "W", "W", "W", "W", "W", "W", "W", "W", "W", "W", "W", "W", "W", "W", "W", "W", "W", "W", "W", "W", "W", "W", "W", "W", "W", "W", "W", "W", "W", "W", "W", "W"], "positions_A": [[-35.632, 3.776, 23.131], [-34.742, 4.903, 20.527], [-35.769, 6.231, 24.241], [-35.968, 6.798, 17.855], [-37.808, 7.374, 22.929], [-36.445, 8.251, 20.507], [-37.873, 9.723, 24.198], [-37.528, 9.896, 18.028], [-31.567, 3.951, 23.852], [-32.05, 3.842, 21.057], [-31.668, 6.395, 24.892], [-32.449, 6.474, 18.51], [-33.568, 7.439, 23.365], [-33.438, 8.034, 20.508], [-33.791, 9.681, 24.761], [-34.062, 9.941, 18.434], [-27.844, 3.966, 23.153], [-29.498, 2.503, 21.063], [-27.473, 6.274, 24.461], [-29.002, 6.396, 17.963], [-29.664, 7.534, 23.539], [-29.62, 5.859, 20.88], [-29.45, 9.772, 25.017], [-30.537, 9.576, 17.944], [-24.04, 3.778, 21.596], [-24.41, 4.004, 18.807], [-23.555, 6.035, 22.905], [-25.557, 6.489, 18.487], [-25.797, 7.374, 22.742], [-27.101, 7.834, 20.305], [-25.441, 9.821, 23.668], [-27.14, 9.806, 18.409], [-19.649, 3.772, 21.577], [-19.752, 3.881, 18.76], [-19.904, 6.128, 22.82], [-18.904, 7.348, 17.968], [-21.809, 7.068, 21.155], [-21.979, 6.075, 18.406], [-21.843, 9.426, 22.406], [-21.997, 9.267, 18.501], [-15.564, 3.946, 22.518], [-13.729, 4.961, 20.406], [-15.884, 6.201, 23.996], [-15.308, 6.539, 18.395], [-17.66, 7.393, 22.499], [-16.725, 8.05, 19.974], [-17.907, 9.841, 23.414], [-16.907, 10.236, 18.524], [-2.916, 5.815, 16.427], [-1.502, 2.844, 16.376], [-0.053, -0.025, 16.408], [-5.64, 4.488, 16.321], [-4.428, 1.709, 16.469], [-9.842, 6.186, 16.41], [-8.521, 3.219, 16.399], [-6.994, 0.393, 16.5], [-12.739, 4.843, 16.323], [-11.439, 2.141, 16.473], [-16.946, 6.549, 16.388], [-15.488, 3.603, 16.419], [-14.0, 0.756, 16.447], [-19.784, 5.408, 16.382], [-18.338, 2.493, 16.441], [-22.612, 3.937, 16.493], [-21.084, 1.216, 16.446], [-0.687, 4.892, 14.918], [-23.35, 2.018, 14.886], [-21.914, 6.111, 14.904], [-3.539, 3.7, 14.864], [-2.135, 0.805, 14.875], [-7.76, 5.282, 14.888], [-6.384, 2.428, 14.813], [-4.956, 6.566, 14.811], [-10.62, 4.123, 14.868], [-9.195, 1.227, 14.886], [-14.819, 5.68, 14.864], [-13.45, 2.832, 14.796], [-11.995, 0.018, 14.828], [-17.671, 4.527, 14.881], [-16.255, 1.634, 14.9], [-20.498, 3.265, 14.891], [-19.068, 0.434, 14.805], [-22.628, 4.083, 13.254], [-21.214, 1.225, 13.254], [-19.8, 5.308, 13.254], [-1.414, 2.858, 13.254], [-24.043, 6.941, 13.254], [-5.657, 4.491, 13.254], [-4.243, 1.633, 13.254], [-2.829, 5.716, 13.254], [-8.486, 3.266, 13.254], [-7.071, 0.408, 13.254], [-12.728, 4.899, 13.254], [-11.314, 2.041, 13.254], [-9.9, 6.124, 13.254], [-15.557, 3.674, 13.254], [-14.143, 0.816, 13.254], [-18.386, 2.45, 13.254], [-16.971, 6.532, 13.254], [-20.507, 3.266, 11.656], [-19.093, 0.408, 11.656], [-17.678, 4.491, 11.656], [-23.336, 2.041, 11.656], [-21.921, 6.124, 11.656], [-3.536, 3.674, 11.656], [-2.121, 0.816, 11.656], [-0.707, 4.899, 11.656], [-6.364, 2.45, 11.656], [-4.95, 6.532, 11.656], [-10.607, 4.083, 11.656], [-9.193, 1.225, 11.656], [-7.779, 5.308, 11.656], [-13.436, 2.858, 11.656], [-12.021, 6.941, 11.656], [-16.264, 1.633, 11.656], [-14.85, 5.716, 11.656], [-18.386, 2.45, 10.083], [-16.971, 6.532, 10.083], [-15.557, 3.674, 10.083], [-21.214, 1.225, 10.083], [-19.8, 5.308, 10.083], [-1.414, 2.858, 10.083], [0.0, 0.0, 10.083], [-22.628, 4.083, 10.083], [-4.243, 1.633, 10.083], [-2.829, 5.716, 10.083], [-8.486, 3.266, 10.083], [-7.071, 0.408, 10.083], [-5.657, 4.491, 10.083], [-11.314, 2.041, 10.083], [-9.9, 6.124, 10.083], [-14.143, 0.816, 10.083], [-12.728, 4.899, 10.083], [-16.264, 1.633, 8.426], [-14.85, 5.716, 8.426], [-13.436, 2.858, 8.426], [-19.093, 0.408, 8.426], [-17.678, 4.491, 8.426], [-23.336, 2.041, 8.426], [-21.921, 6.124, 8.426], [-20.507, 3.266, 8.426], [-2.121, 0.816, 8.426], [-0.707, 4.899, 8.426], [-6.364, 2.45, 8.426], [-4.95, 6.532, 8.426], [-3.536, 3.674, 8.426], [-9.193, 1.225, 8.426], [-7.779, 5.308, 8.426], [-12.021, 6.941, 8.426], [-10.607, 4.083, 8.426], [-14.143, 0.816, 7.0], [-12.728, 4.899, 7.0], [-11.314, 2.041, 7.0], [-16.971, 6.532, 7.0], [-15.557, 3.674, 7.0], [-21.214, 1.225, 7.0], [-19.8, 5.308, 7.0], [-18.386, 2.45, 7.0], [-24.043, 6.941, 7.0], [-22.628, 4.083, 7.0], [-4.243, 1.633, 7.0], [-2.829, 5.716, 7.0], [-1.414, 2.858, 7.0], [-7.071, 0.408, 7.0], [-5.657, 4.491, 7.0], [-9.9, 6.124, 7.0], [-8.486, 3.266, 7.0]]}, "structure_after_dft": {"cell_A": [[0.0, 6.941, 0.0], [-24.043, 0.0, 0.0], [0.0, 0.0, 32.017]], "symbols": ["In", "In", "Se", "Se", "In", "In", "Se", "Se", "In", "In", "Se", "Se", "In", "In", "Se", "Se", "In", "In", "Se", "Se", "In", "In", "Se", "Se", "In", "In", "Se", "Se", "In", "In", "Se", "Se", "In", "In", "Se", "Se", "In", "In", "Se", "Se", "In", "In", "Se", "Se", "In", "In", "Se", "Se", "W", "W", "W", "W", "W", "W", "W", "W", "W", "W", "W", "W", "W", "W", "W", "W", "W", "W", "W", "W", "W", "W", "W", "W", "W", "W", "W", "W", "W", "W", "W", "W", "W", "W", "W", "W", "W", "W", "W", "W", "W", "W", "W", "W", "W", "W", "W", "W", "W", "W", "W", "W", "W", "W", "W", "W", "W", "W", "W", "W", "W", "W", "W", "W", "W", "W", "W", "W", "W", "W", "W", "W", "W", "W", "W", "W", "W", "W", "W", "W", "W", "W", "W", "W", "W", "W", "W", "W", "W", "W", "W", "W", "W", "W", "W", "W", "W", "W", "W", "W", "W", "W", "W", "W", "W", "W", "W", "W", "W", "W", "W", "W", "W", "W", "W", "W", "W", "W", "W"], "positions_A": [[-35.843, 3.308, 23.029], [-34.937, 4.478, 20.602], [-35.939, 5.798, 24.131], [-35.974, 6.824, 17.899], [-37.946, 7.044, 22.809], [-36.006, 7.264, 20.689], [-38.073, 9.329, 24.139], [-37.565, 9.99, 18.01], [-31.856, 3.439, 23.476], [-31.987, 4.717, 20.841], [-31.832, 5.899, 24.549], [-32.467, 6.362, 18.457], [-33.8, 7.026, 23.17], [-32.964, 8.117, 20.513], [-33.93, 9.238, 24.631], [-34.015, 9.811, 18.536], [-27.912, 3.733, 22.867], [-30.074, 2.148, 20.852], [-27.614, 5.959, 24.356], [-28.969, 6.356, 17.949], [-29.791, 7.013, 23.205], [-29.136, 5.355, 20.707], [-29.632, 9.365, 24.508], [-30.512, 9.538, 17.912], [-24.07, 3.643, 21.632], [-24.369, 4.252, 18.913], [-23.664, 5.951, 22.871], [-25.64, 6.484, 18.508], [-25.963, 7.156, 22.665], [-27.263, 7.865, 20.29], [-25.609, 9.616, 23.582], [-27.05, 9.848, 18.452], [-19.857, 3.477, 21.261], [-20.192, 3.448, 18.435], [-19.984, 5.844, 22.48], [-18.913, 7.278, 18.031], [-21.949, 6.967, 21.04], [-21.883, 5.952, 18.37], [-21.945, 9.238, 22.411], [-23.107, 8.765, 18.073], [-15.814, 3.461, 22.428], [-14.056, 4.761, 20.28], [-16.07, 5.829, 23.659], [-15.351, 6.716, 18.435], [-17.772, 7.132, 22.026], [-16.236, 8.508, 20.141], [-18.22, 9.514, 23.198], [-17.022, 10.4, 18.471], [-2.875, 5.8, 16.416], [-1.413, 2.821, 16.434], [-0.034, 0.049, 16.439], [-5.651, 4.482, 16.331], [-4.376, 1.69, 16.48], [-9.901, 6.185, 16.403], [-8.522, 3.226, 16.41], [-6.974, 0.347, 16.494], [-12.717, 4.878, 16.339], [-11.437, 2.094, 16.497], [-16.972, 6.545, 16.409], [-15.519, 3.614, 16.409], [-14.016, 0.772, 16.461], [-19.743, 5.388, 16.374], [-18.39, 2.466, 16.442], [-22.702, 3.984, 16.444], [-21.133, 1.255, 16.484], [-0.711, 4.876, 14.915], [-23.356, 2.03, 14.864], [-21.922, 6.126, 14.942], [-3.55, 3.693, 14.888], [-2.128, 0.821, 14.898], [-7.77, 5.28, 14.889], [-6.387, 2.428, 14.87], [-4.948, 6.554, 14.86], [-10.617, 4.111, 14.89], [-9.196, 1.236, 14.904], [-14.828, 5.685, 14.885], [-13.437, 2.835, 14.846], [-12.006, 0.024, 14.856], [-17.683, 4.517, 14.886], [-16.256, 1.627, 14.902], [-20.515, 3.268, 14.912], [-19.077, 0.425, 14.852], [-22.628, 4.083, 13.289], [-21.214, 1.225, 13.289], [-19.8, 5.308, 13.289], [-1.414, 2.858, 13.289], [-24.043, 6.941, 13.289], [-5.657, 4.491, 13.289], [-4.243, 1.633, 13.289], [-2.829, 5.716, 13.289], [-8.486, 3.266, 13.289], [-7.071, 0.408, 13.289], [-12.728, 4.899, 13.289], [-11.314, 2.041, 13.289], [-9.9, 6.124, 13.289], [-15.557, 3.674, 13.289], [-14.143, 0.816, 13.289], [-18.386, 2.45, 13.289], [-16.971, 6.532, 13.289], [-20.507, 3.266, 11.712], [-19.093, 0.408, 11.712], [-17.678, 4.491, 11.712], [-23.336, 2.041, 11.712], [-21.921, 6.124, 11.712], [-3.536, 3.674, 11.712], [-2.121, 0.816, 11.712], [-0.707, 4.899, 11.712], [-6.364, 2.45, 11.712], [-4.95, 6.532, 11.712], [-10.607, 4.083, 11.712], [-9.193, 1.225, 11.712], [-7.779, 5.308, 11.712], [-13.436, 2.858, 11.712], [-12.021, 6.941, 11.712], [-16.264, 1.633, 11.712], [-14.85, 5.716, 11.712], [-18.386, 2.45, 10.13], [-16.971, 6.532, 10.13], [-15.557, 3.674, 10.13], [-21.214, 1.225, 10.13], [-19.8, 5.308, 10.13], [-1.414, 2.858, 10.13], [0.0, 0.0, 10.13], [-22.628, 4.083, 10.13], [-4.243, 1.633, 10.13], [-2.829, 5.716, 10.13], [-8.486, 3.266, 10.13], [-7.071, 0.408, 10.13], [-5.657, 4.491, 10.13], [-11.314, 2.041, 10.13], [-9.9, 6.124, 10.13], [-14.143, 0.816, 10.13], [-12.728, 4.899, 10.13], [-16.264, 1.633, 8.503], [-14.85, 5.716, 8.503], [-13.436, 2.858, 8.503], [-19.093, 0.408, 8.503], [-17.678, 4.491, 8.503], [-23.336, 2.041, 8.503], [-21.921, 6.124, 8.503], [-20.507, 3.266, 8.503], [-2.121, 0.816, 8.503], [-0.707, 4.899, 8.503], [-6.364, 2.45, 8.503], [-4.95, 6.532, 8.503], [-3.536, 3.674, 8.503], [-9.193, 1.225, 8.503], [-7.779, 5.308, 8.503], [-12.021, 6.941, 8.503], [-10.607, 4.083, 8.503], [-14.143, 0.816, 7.077], [-12.728, 4.899, 7.077], [-11.314, 2.041, 7.077], [-16.971, 6.532, 7.077], [-15.557, 3.674, 7.077], [-21.214, 1.225, 7.077], [-19.8, 5.308, 7.077], [-18.386, 2.45, 7.077], [-24.043, 6.941, 7.077], [-22.628, 4.083, 7.077], [-4.243, 1.633, 7.077], [-2.829, 5.716, 7.077], [-1.414, 2.858, 7.077], [-7.071, 0.408, 7.077], [-5.657, 4.491, 7.077], [-9.9, 6.124, 7.077], [-8.486, 3.266, 7.077]]}}], "notes_on_the_results": {"notes": ["in the first cell, the atoms of the sheet's lowest plane lie from 1.38 to 2.16 Å over the contact's top plane, and the barriers are means over places that differ by up to 0.55 eV", "in the second cell, the atoms of the sheet's lowest plane lie from 1.47 to 2.11 Å over the contact's top plane, and the barriers are means over places that differ by up to 0.41 eV", "a bond in the sheet has changed by over 10%, so the barriers only say where the free sheet's edges would lie"]}, "run_times": ["starting structure from the learned potential PET-MAD, 2 runs (150 to 167 atoms): 166 to 180 s each on 16 vCPUs (AMD EPYC).", "r²SCAN+rVV10 relaxation in our DFT code, 6 runs (150 to 167 atoms): 2,630 to 5,731 s each on 60 vCPUs (AMD EPYC).", "r²SCAN+rVV10 single point in our DFT code, 2 runs (150 to 167 atoms): 397 to 407 s each on 60 vCPUs (AMD EPYC).", "r²SCAN+rVV10 single points on the whole and its two parts in our DFT code, 2 runs (150 to 167 atoms): 505 to 1,606 s each on 60 vCPUs (AMD EPYC, Intel Xeon)."]}